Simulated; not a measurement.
{"title": "A matched pair for the selective deposition of TaN: Ta(NMe₂)₅, with no inhibitor, on Ru(0001) and on SiO₂", "precursor": "Ta(NMe₂)₅ [pentakis(dimethylamido)tantalum]", "series": ["Selective deposition: Ta(NMe₂)₅ [pentakis(dimethylamido)tantalum], with no inhibitor, on two surfaces. The first is each member in turn, and the second is amorphous SiO₂ with 4.1 OH per nm²", "Selective deposition: each precursor, with no inhibitor, on two surfaces. The first is bare Ru(0001), and the second is amorphous SiO₂ with 4.1 OH per nm²"], "method": "Plane-wave PAW DFT, on periodic slabs. Learned potentials quenched any glass and proposed the poses and paths, and r²SCAN+rVV10 refined the lowest, so it gives the structures, bond lengths and charges. The other functionals' energies are single points on those structures, with hybrids only where the slab has a gap. A lower pose or path may exist, and only a few sorts of first reaction were searched.", "known_errors": "Such calculations failed our test of whether they predict a measured selectivity. A kinetic rule, which we fixed beforehand, turned their energies into a call of growth on one surface, on the other, or with no selectivity. It was right for 22 of 50 published cases (44%), where always saying “no selectivity” is right for 25. Of the 25 selective cases it got 6 and had 3 backwards, and it called 9 of the other 25 selective. Where all the functionals agreed it was right for 19 of 38. On 24 further cases it got 11, as does that same guess. This tests the slabs, the energies and that rule together, and says nothing of any one energy's accuracy. The simpler comparisons of rates that are given here weren't tested themselves, and neither they nor the methods' agreement should be read as a forecast of whether or where a film grows. Each surface is one small, ideal patch, which is taken to stay as it is. A rate is that of the most reactive site that was found, however scarce, so a face with few such sites can seem as reactive as one with many. Steps, grain boundaries, dirt, later reactions, the precursor's decomposition in the gas and the growth of nuclei are left out, so a ratio of first steps' rates isn't a film's selectivity. This method's transition states missed our check against measurements: r²SCAN+rVV10 put 18 of 19, mostly of small molecules on silicon and metals, lower against the gas than experiments do, and was off by 0.38 eV on average (76% of their mean size, or 3.7 decades in a rate at 250 °C), and rev-vdW-DF2 by 0.30 eV (59%). A second check judged r²SCAN+rVV10's mean errors by pass marks that we fixed beforehand. Its measurements are mostly of small molecules, and its desorptions mostly of weakly bound ones, near 200 K. The 55 free-energy barriers to desorption from metals were 22% off, mostly too high, which passes, but is no better than guessing one value for all (rev-vdW-DF2 was 30% off, mostly too low, and misses). Without Au and Ag r²SCAN+rVV10's error is 32%, which would miss. The 31 on bare oxides and graphite were 18% off, which passes (rev-vdW-DF2 was 29% off, and misses). The 20 prefactors of desorption were 1.5 decades off, mostly too high, which only just passes, but is no better than guessing one value for all. The 16 free-energy barriers to a first reaction on metals were 26% off, mostly too low, which misses (rev-vdW-DF2 was 26% off, mostly too low, and misses). The 14 free-energy barriers to a layer's decomposition on metals were 51% off, mostly too high, which misses, and is no better than guessing one value for all (rev-vdW-DF2 was 50% off, and misses). The worst was four times too high, in a perfect layer that left its fragments no free site, and 3 more layers gave no value. The 10 chances that a precursor reacts at a collision were 4.2 decades off, too high in 8, which misses, and is no better than guessing one value for all (rev-vdW-DF2 was 4.0 decades off, too high in 8, and misses). About half of those references are our estimates from the dose that saturates a face, whereas the calculation is for its best site. The 12 chances that H₂ or CH₄ reacts at a collision with a metal were 1.6 decades off, too high in 12, which passes (rev-vdW-DF2 was 1.0 decades off, too high in 10, and passes). The 43 full layers' densities were 27% off, which misses. On metals the outcome was right for 42 of 43 molecules that react on heating, and 18 of 27 that leave whole, which misses. Another 5 of its slowest cases hadn't ended. No rate was checked for a precursor of Mo, Ru or Hf, on a native oxide, or for any precursor on a layer. The SiO₂ slab isn't in its lowest form. The values here count from the slab as it was prepared, unless they say otherwise.", "definitions": "Energies are electronic ones, in eV, with no zero-point term. A binding energy, a top and a reaction energy count from the surface and the molecule apart, and are negative where they lie lower. A reaction's top is its highest saddle, or what stands in for one, and its products may lie higher still. Its barrier is that top above the whole molecule's bound state, as it's given. No barrier was searched between that state and the gas or a path's start, so the desorption barrier is taken as the binding's size. A reaction's values are those of the site where its path was followed, and its product may lie lower at another. A table of the fastest reaction's rates takes each method's own fastest at each temperature. A star marks what is bound to the surface, and ·H a molecule or ligand that has taken up a hydrogen.", "rates": {"about": "Rates are by transition-state theory, from each named method's energies on r²SCAN+rVV10's structures, with a value for each temperature. The spread is the range of the methods' logarithms. rev-vdW-DF2 and optB88-vdW are close kin, so their agreement shows little. Gases are ideal, with their translation, rigid rotation, symmetry number and spin. Calculated vibrations are r²SCAN+rVV10's harmonic ones, of the whole molecule and of the surface's light atoms that it engages. A small imaginary one counts as real, and any under 50 cm⁻¹ is raised to that. Estimated vibrations come from a rule of ours, which turns a gas's rigid motions into soft vibrations and is fitted to calculated ones, so their prefactors are only typical ones. On 919 calculated states, most of them outside that fit, it misses the free energy's thermal part by 12% on average (about 13-fold in a rate at 280 °C), and by far more with bulky ligands, so it's shifted to match a like calculated state where there is one. Every site is taken to cover 0.2 nm², to match the calculated one, to ignore its neighbours and to trap each molecule that strikes it while it's empty. Desorption follows from that by detailed balance. “At once” marks a constant over kT/h, about 10¹³ s⁻¹, where this theory fails and no spread is given. A reaction's rate is how fast an unreacted site is converted for good, if that were its only reaction. A product can fall back until its by-product leaves, or until a further step uses it up, which is assumed to take a second. Only the time that a site spends unreacted is counted, so a rate can exceed that step's. An H atom that splits off an arriving molecule on a metal is assumed not to return. The rate includes the wait for a molecule, so it can't exceed the collisions, and methods that all reach that limit may still differ on the barrier. Tunnelling, other conformers and a weakly bound molecule's free gliding are left out, so the spread isn't the whole error. These are single steps on an ideal face, and not rates of growth.", "celsius": [150, 250, 350], "pressures_Pa": {"precursor": 10}}, "surfaces": {"Ru(0001)": {"is": "bare Ru(0001)", "work_function_eV": {"r²SCAN+rVV10": 5.15}}, "SiO₂": {"is": "amorphous SiO₂ with 4.1 OH per nm²", "note": "This is one patch of 1.5 nm² of one glass, whose sites differ from each other and from other patches'. It has strained small rings, and hollows about 5 Å deep.", "slab's_band_edges_from_the_vacuum_eV": {"r²SCAN+rVV10": {"highest_filled": -8.15, "lowest_empty": -1.93}, "HSE06-D3(BJ)": {"highest_filled": -9.09, "lowest_empty": -1.75}}}}, "precursor_on_the_clean_surfaces": {"Ru(0001)": {"cell": "1.01 nm², 64 atoms before the gas, 3×3 k-points and 510 eV", "whole_molecule": {"held_by": "4 bonds between its Ta and the face's Ru, 3 bonds between its N and the face's Ru and 1 bond between its C and the face's Ru", "shortest_distances_Å": {"its Ta to the face's Ru": 2.73, "its N to the face's Ru": 2.18, "its C to the face's Ru": 2.44}, "its_most_stretched_bond": "Ta–N, by 14%", "bader_charge_of_the_bound_molecule_e": -0.26, "binding_energy_eV": {"r²SCAN+rVV10": -2.4, "rev-vdW-DF2": -1.68, "optB88-vdW": -1.6, "spread": "0.80 eV (33%)"}, "vibrations": "calculated", "desorption": {"log10_prefactor_per_second_at_250_C": 23.2, "log10_rate_constant_per_second": {"r²SCAN+rVV10": [-5.7, -0.2, 3.5], "rev-vdW-DF2": [2.9, 6.8, 9.4], "optB88-vdW": [3.8, 7.5, 10.0], "spread": [9.5, 7.7, 6.5]}}}, "fastest_reaction_by_r²SCAN+rVV10_at_250_C": {"equation": "Ta(NMe₂)₅ → C₁₀H₂₉N₅Ta* + H*, by C–H scission", "doubts": ["Some of these results are doubtful; see the notes after them."], "sort": "scission of one of its C–H bonds", "lengths_at_its_top_Å": {"C–H, parting": 1.49}, "bader_charge_of_the_gas's_atoms_at_its_end_e": -0.72, "barrier_eV": {"r²SCAN+rVV10": 0.25, "rev-vdW-DF2": 0.21, "optB88-vdW": 0.29, "spread": "0.08 eV (32%)"}, "top_eV": {"r²SCAN+rVV10": -2.14, "rev-vdW-DF2": -1.46, "optB88-vdW": -1.31, "spread": "0.83 eV (39%)"}, "vibrations": "calculated and estimated", "log10_prefactor_per_second_at_250_C": 13.1, "notes_on_the_results": {"doubts": ["Its reaction energy is that of a lower form of the product, to which no way was calculated."]}}, "log10_rate_of_the_fastest_reaction_per_site_per_second": {"r²SCAN+rVV10": [4.1, 4.1, 4.0], "rev-vdW-DF2": [4.1, 4.1, 4.0], "optB88-vdW": [4.1, 4.1, 4.0], "spread": [0.0, 0.0, 0.0]}, "other_reactions": [{"equation": "Ta(NMe₂)₅ → Ta(NMe₂)₄* + NMe₂*", "doubts": ["Some of these results are doubtful; see the notes after them."], "r²SCAN+rVV10": {"top_eV": -2.32}, "notes_on_the_results": {"doubts": ["On its path the molecule comes near its periodic image, so the values include that contact."]}}]}, "SiO₂": {"cell": "1.45 nm², 101 atoms before the gas, 1×1 k-points and 540 eV", "whole_molecule": {"held_by": "2 hydrogen bonds between its N and the face's H", "shortest_distances_Å": {"its N to the face's H": 1.66}, "its_most_stretched_bond": "Ta–N, by 6%", "bader_charge_of_the_bound_molecule_e": 0.17, "binding_energy_eV": {"r²SCAN+rVV10": -1.24, "rev-vdW-DF2": -1.12, "optB88-vdW": -1.49, "HSE06-D3(BJ)": -1.28, "ωB97M-V": -1.2, "spread": "0.37 eV (30%)"}, "vibrations": "calculated", "desorption": {"log10_prefactor_per_second_at_250_C": 19.8, "log10_rate_constant_per_second": {"r²SCAN+rVV10": [5.8, 8.5, 10.3], "rev-vdW-DF2": [7.3, 9.7, 11.3], "optB88-vdW": [2.9, 6.1, 8.3], "HSE06-D3(BJ)": [5.3, 8.1, 10.0], "ωB97M-V": [6.3, 8.9, 10.6], "spread": [4.4, 3.6, 3.0]}}}, "fastest_reaction_by_r²SCAN+rVV10_at_250_C": {"equation": "O–H* + Ta(NMe₂)₅ → O–Ta(NMe₂)₄* + HNMe₂", "doubts": ["Some of these results are doubtful; see the notes after them."], "sort": "exchange of its NMe₂ with the face's O–H", "lengths_at_its_top_Å": {"O–H, parting": 1.13, "H–N, forming": 1.36, "Ta–O, forming": 3.22}, "barrier_eV": {"r²SCAN+rVV10": 0.02, "rev-vdW-DF2": 0.03, "optB88-vdW": 0.03, "HSE06-D3(BJ)": 0.04, "ωB97M-V": 0.05, "spread": "0.03 eV"}, "top_eV": {"r²SCAN+rVV10": -1.22, "rev-vdW-DF2": -1.09, "optB88-vdW": -1.46, "HSE06-D3(BJ)": -1.24, "ωB97M-V": -1.15, "spread": "0.37 eV (30%)"}, "reaction_energy_with_the_by_product_in_the_gas_eV": {"r²SCAN+rVV10": -1.57, "rev-vdW-DF2": -1.45, "optB88-vdW": -1.75, "HSE06-D3(BJ)": -1.73, "ωB97M-V": -1.64, "spread": "0.30 eV (19%)"}, "vibrations": "calculated", "log10_prefactor_per_second_at_250_C": 12.9, "notes_on_the_results": {"doubts": ["Another proposed path, which might be lower, came to nothing in DFT."]}}, "log10_rate_of_the_fastest_reaction_per_site_per_second": {"r²SCAN+rVV10": [4.1, 4.1, 4.0], "rev-vdW-DF2": [4.1, 4.1, 4.0], "optB88-vdW": [4.1, 4.1, 4.0], "HSE06-D3(BJ)": [4.1, 4.1, 4.0], "ωB97M-V": [4.1, 4.1, 4.0], "spread": [0.0, 0.0, 0.0]}}}, "comparison": {"about": "These are calculated steps on ideal slabs, and no forecast of whether or where a film grows, even where the methods agree. A rule that we built on such steps called 22 of 50 published cases of selective deposition rightly (44%), where always saying “no selectivity” gets 25. What follows comes from the same states as the rates above. The precursor's uptake is how often an empty site gains it for at least a second. Where the bound molecule stays that long, every collision is assumed to count, less any that a calculated saddle before that state turns back. Otherwise it's the collisions times the chance of its likeliest reaction that leaves its central atom there. It has a range where a product can fall back or carry that atom off, or where the whole molecule, if it ignored its neighbours, would fill most sites but leaves within a second, as the further step that uses that state up takes a second or no time. Where r²SCAN+rVV10 has a by-product leave within that second, its calculated exit is the further step, and gives no range.", "log10_of_the_precursor's_uptake_on_Ru(0001)_over_that_on_SiO₂": {"r²SCAN+rVV10": [0.0, 0.0, 0.0], "rev-vdW-DF2": [0.0, 0.0, 0.0], "optB88-vdW": [0.0, 0.0, 0.0], "spread": [0.0, 0.0, 0.0]}, "at_250_C": "By r²SCAN+rVV10, on Ru(0001) the precursor binds by 2.4 eV and stays, and is assumed to be taken up at every collision, which is an upper limit, as any barrier on its way in is left out. On SiO₂ the precursor is taken up by reacting (O–H* + Ta(NMe₂)₅ → O–Ta(NMe₂)₄* + HNMe₂), at about 10^4 s⁻¹. Its calculated uptake is within tenfold on the two by all 3 methods. It's over 1 s⁻¹ on both by all 3 methods."}, "run_times": {"about": "Measured hours of all the calculations that this pair draws on, most of which other records share. A card is a GPU.", "programs": ["dft", "dft", "PET-MAD-S 1.6.0", "simple-dftd3 1.7"], "r²SCAN+rVV10": {"core_hours": 830.95}, "rev-vdW-DF2": {"core_hours": 28.61}, "optB88-vdW": {"core_hours": 29.79}, "HSE06-D3(BJ)": {"core_hours": 6.73}, "ωB97M-V": {"core_hours": 11.7, "card_hours": 0.01}, "searches, and other runs": {"core_hours": 139.11, "card_hours": 0.06}}}